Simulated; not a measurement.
{"material": "amorphous Al₅₅B₄₅ oxide", "nominal_atomic_percent": {"Al": 22.0, "B": 18.0, "O": 60.0}, "how_its_cells_were_made": "The learned potential PET-MAD-S 1.6 cooled 6 melts of about 100 atoms (starting temperature 3300 to 3600 K) at 92 to 98 K/ps, with its pressure corrected to DFT's, to 45% of their starting temperature, and then to 300 K in a few ps. VASP, in r²SCAN+rVV10 without spin, then relaxed each glass's atoms and volume at 0 K. Springs kept the hot anions from pairing. So fast a quench leaves more disorder than a real glass has, and the composition may really crystallise or unmix.", "cell": "Number 3 of 6. One cell's values scatter about the glass's.", "atoms_in_the_cell": {"Al": 22, "B": 18, "O": 60}, "structure": {"method": "A learned potential's quench, last relaxed in r²SCAN+rVV10 by our DFT code.", "cubic_cell_side_angstrom": 10.266, "positions_angstrom": {"Al": [[0.96, 2.8, 2.4], [2.47, 8.49, 8.77], [0.7, 0.38, 0.21], [1.22, 5.86, 4.64], [4.98, 3.66, 7.28], [4.83, 7.45, 0.64], [3.73, 8.91, 5.75], [7.05, 8.49, 6.48], [2.58, 5.77, 9.76], [3.67, 0.92, 7.79], [4.26, 8.0, 3.2], [6.06, 0.81, 6.72], [6.09, 6.74, 8.56], [4.24, 4.37, 4.77], [3.45, 4.94, 2.15], [8.11, 5.94, 4.22], [9.39, 1.52, 6.24], [6.47, 3.42, 2.52], [10.12, 9.18, 5.44], [7.48, 0.59, 4.26], [6.83, 9.28, 1.42], [8.59, 1.14, 1.57]], "B": [[8.91, 7.45, 1.86], [2.47, 4.54, 7.21], [8.76, 1.85, 9.09], [3.26, 0.27, 0.11], [0.63, 0.22, 2.98], [0.98, 6.59, 1.78], [9.2, 3.92, 2.58], [1.13, 0.38, 7.74], [6.43, 9.52, 9.2], [8.88, 7.25, 7.39], [1.5, 8.21, 3.95], [6.93, 2.96, 5.28], [9.22, 4.11, 5.37], [6.94, 2.88, 0.12], [2.66, 2.33, 0.95], [5.28, 4.89, 10.02], [0.91, 6.29, 7.54], [5.58, 6.85, 5.65]], "O": [[8.9, 8.37, 6.52], [1.47, 6.85, 8.64], [0.97, 7.65, 5.19], [9.42, 1.76, 7.96], [1.25, 1.33, 3.35], [9.97, 3.05, 5.59], [1.63, 5.5, 6.58], [4.96, 5.64, 5.67], [1.33, 2.08, 0.65], [4.96, 4.16, 3.08], [7.99, 8.06, 1.09], [2.7, 3.25, 1.97], [3.36, 3.83, 6.45], [4.89, 7.87, 4.81], [5.57, 3.26, 5.63], [7.66, 2.7, 9.25], [2.28, 9.88, 0.76], [8.71, 7.16, 3.17], [3.67, 1.56, 0.47], [7.43, 1.91, 6.18], [7.16, 2.23, 1.31], [1.38, 7.02, 3.07], [2.85, 8.74, 4.03], [5.41, 4.91, 8.47], [0.95, 9.78, 8.85], [0.5, 0.16, 6.54], [9.36, 2.56, 2.34], [2.44, 4.46, 8.54], [6.75, 9.83, 7.87], [0.59, 9.32, 3.74], [6.61, 9.86, 5.39], [5.81, 8.33, 9.48], [5.09, 1.99, 7.88], [6.04, 3.84, 0.41], [10.12, 7.07, 1.22], [7.57, 0.07, 2.6], [6.75, 0.03, 10.25], [9.25, 1.14, 10.16], [6.92, 2.32, 3.93], [9.08, 0.35, 4.9], [3.7, 10.02, 9.17], [0.19, 4.44, 2.71], [2.03, 1.39, 7.83], [7.75, 7.1, 8.06], [7.82, 4.17, 5.32], [2.69, 4.98, 4.01], [5.91, 6.16, 0.03], [3.95, 4.83, 0.29], [4.13, 6.62, 2.17], [5.55, 7.53, 6.99], [7.97, 4.54, 2.76], [2.72, 8.61, 7.08], [7.03, 6.91, 5.27], [9.72, 5.35, 4.94], [10.14, 0.1, 1.81], [5.2, 8.78, 1.88], [4.35, 0.23, 6.29], [9.86, 6.33, 7.36], [3.42, 7.39, 9.83], [1.83, 5.74, 1.14]]}}, "density": {"method": "The volume that VASP's r²SCAN+rVV10 gave after the learned potential's quench.", "known_error": "It was 4% from the measured density (root mean square) in 45 oxide glasses and dense films.", "g_per_cm3": 2.68}, "thermal_conductivity": {"method": "Calculated by the harmonic theory of Allen and Feldman, in r²SCAN+rVV10 without spin, by our plane-wave PAW DFT code. That relaxed the cell's atoms again at its volume, to 0.003 eV/Å, and found its force constants by perturbation theory, at 500 eV and Γ. They were interpolated to 4×4×4 wavevectors, with the long-ranged forces of the Born charges. A mode's diffusivity sums its couplings to the others by the heat flux, and we gave that sum's delta function a Gaussian's standard deviation of 1.8 meV, which is four spacings of the lower half of the modes. The modes have Bose–Einstein statistics, and the structure is frozen at every temperature. Anharmonicity, the long free paths of sound waves, any electrons' heat and a film's interfaces are left out.", "known_error": "It usually reads low, and it failed its check on films. For about 55 bulk oxide glasses at room temperature, it gave a median 0.8 of the measured value, and 0.65 to 1.1 for eight in ten. About a quarter of those were measured as diffusivities, which we multiplied by our own heat capacities. For 19 oxide and nitride films the median was 0.8 too, but that range was 0.5 to 1.6, and it predicted the changes between one laboratory's films no better than assuming none. In–Zn and In–Ga–Zn oxides read 0.45 to 0.75, and no oxide of Hf or Zr could be checked. Other temperatures are nearly unchecked, and the cold values can be much lower still, as Si₃N₄'s was at 100 K.", "at_300_k_w_per_m_k": 1.04, "along_x_y_and_z_at_300_k_w_per_m_k": [1.08, 0.952, 1.08], "by_temperature_w_per_m_k": {"100 K": 0.42, "150 K": 0.641, "200 K": 0.813, "250 K": 0.942, "300 K": 1.04, "400 K": 1.17, "500 K": 1.24, "600 K": 1.29}}, "dielectric_response": {"method": "Perturbation theory in r²SCAN+rVV10 by our DFT code, on a shifted 2×2×2 mesh, with the ions' part from the harmonic modes at Γ. One soft mode can dominate that part in a cell.", "known_error": "These weren't themselves checked against measurements. In 356 oxide cells both constants were a median 2% above those of a method in VASP, whose static constant erred by about 25% against measured oxides. That one was 1.6 to 1.8 times too high for five of nine films with much La or Zr, and only 0.4 to 0.6 of the four highest measured constants, those of Nb₂O₅, SrTa₂O₆, LaLuO₃ and a bismuth borate.", "electronic_dielectric_constant": 2.55, "static_dielectric_constant": 8.67, "mean_born_charges_e": {"Al": 2.8, "B": 2.21, "O": -1.69}}, "run_times": ["r²SCAN+rVV10 relaxation, perturbation theory with a field and Allen–Feldman sums in our DFT code (100 atoms): 304 s on 16 vCPUs (AMD EPYC)."]}